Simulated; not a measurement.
{"conductor": "NiSi (MnP type)", "space_group": "Pnma", "grain_boundary": "asymmetric 59° boundary (-3 1 7)/(0 0 -1)", "series": ["Asymmetric high-angle grain boundaries in NiSi (MnP type)"], "method_of_the_energies": "Plane-wave PAW DFT in our DFT code, at 0 K, without vibrations or spin–orbit coupling. The periodic cell has 368 atoms, and two boundaries about 16 Å apart, which an inversion makes alike. r²SCAN relaxed its atoms (to 0.015 eV/Å, on a coarser mesh, and without the program's test for saddles) and its third vector. The energies are single points on a mesh of 16 k-points in the whole zone, in a single layer along the normal, with a Gaussian smearing of 0.15 eV extrapolated to none, and with the search for lower electronic states on. Those in PBEsol and RPBE are on r²SCAN's structures, scaled evenly to each method's own bulk volume. The plane waves fade out smoothly around 480 eV in r²SCAN, 450 eV in PBEsol and 450 eV in RPBE. The boundary's energy is the excess over the perfect crystal, strained as each grain is, on the same k-points in the plane, so that much of their error cancels.", "method_of_the_resistance": "Landauer transmission at zero bias between two semi-infinite perfect crystals, from plane-wave PAW DFT in our DFT code, in r²SCAN, PBEsol and LAK (the meta-GGA of Lebeda, Aschebrock and Kümmel), all on one structure. The junction's potential comes from a slab of 594 atoms, with about 15 Å or more of each crystal, k-points that span 38 Å or more, a Gaussian smearing of 0.1 eV and no search for lower electronic states. Each crystal's potential comes from a bulk run of its own. The plane waves fade out smoothly around 480 eV in r²SCAN, 360 eV in PBEsol and 570 eV in LAK. The conductance per area, G, is averaged over the electrons' energies at 300 K, with the atoms at rest, and is summed over 42 inequivalent k-points in r²SCAN, on a fixed mesh of 10×8. With G₁ and G₂ the perfect crystals' ballistic conductances, the specific resistance is 1/G − (1/G₁ + 1/G₂)/2, a formula that takes the arriving electrons' directions to be randomised. 1 fΩ m² is 10⁻¹⁵ Ω m². The junction is one boundary of the periodic cell, cut midway to the next on each side, and not relaxed again. The program's second, refined self-consistent run was left out.", "structure_found_by": "Learned potentials only proposed the structures. 4 independent searches, and one more from their best, made 5,711 trials on the learned PET-MAD-XS, many with annealing, that varied the grains' slide and the boundary's number of atoms, and exchanged unlike atoms, at the crystal's own composition. The learned PET-MAD ranked the best, and another learned potential annealed the lowest again. r²SCAN relaxed 24 candidates, and this is the lowest that ended soundly, as the relaxation's mesh ranked them. No larger repeat was tried, and the search kept the boundary to a layer about 10 Å thick.", "tests": "These tests began from our usual meshes, which have a single layer of k-points along the normal. We tested one randomly drawn high-angle boundary in each of nine conductors, in r²SCAN. Grains about 1.7 times as thick changed the energy by at most 3%. Outside MoSi2, they changed the resistance by 4% in Cu and by under 2% in the rest. In six, 18 Å of each crystal in place of 11, and a finer sum over k-points, each changed the resistance by under 1%. MoSi2's changed by 7% with a longer slab and by 2% with a finer sum. Searches twice as long, from other seeds, changed the energy by at most 1.9% for eight boundaries in elemental metals and eight in compounds, but two of their resistances by 5 and 9%. For one boundary each in CoAl, RhAl, IrAl, NiSi and NiSi2, 22 Å of each crystal in place of 15 changed the resistance by at most 0.4%, though a crystal's potential had strayed by up to 0.5 eV. On 15 ordered grain boundaries in 11 conductors, 25 Å of each crystal in the slab changed the resistance by at most 0.5%. As a second code, SIESTA with TBtrans repeated 21 of our smaller general boundaries and faults in PBEsol, on the same structures and by the same formula. Of those, 9 had guests, and all were drawn at random. Our DFT code's whole resistance differed from SIESTA's by a median 0.9%, and by at most 19%.", "lab_check": "We found no usable measurement of the resistance of a boundary or fault in such a compound. On elemental metals' clean boundaries this method missed its lab check, as in earlier studies, since real polycrystals resisted up to several times as much. These energies haven't been compared with measurements.", "geometry": {"chosen": "At random, from the boundaries with unlike planes on the two sides that fit a small periodic cell, are turned by over 15° and lie over 10° from a symmetric one. It stands for a general boundary, but isn't a draw from a real film's.", "lower grain": {"plane": "(-3 1 7)", "along_x": "[-1 -3 0]"}, "upper grain": {"plane": "(0 0 -1)", "along_x": "[-1 -3 0]"}, "disorientation_deg": 59, "that_smallest_equivalent_rotation's_axis_from_the_boundary's_normal_deg": 29, "largest_strain_of_either_grain_in_the_plane_percent": 1.08, "r²SCAN_lattice_constants_A": [5.111, 3.345, 5.569]}, "doubts": ["Some of these results are doubtful; see the notes after them."], "energy_J_m2": {"r²SCAN": 1.2, "PBEsol": 1.19, "RPBE": 1.07}, "resistance": {"r²SCAN": {"specific_resistance_fOhm_m2": 2.87, "conductance_per_fOhm_m2": 0.2109, "perfect_crystal's_ballistic_conductance_per_fOhm_m2": {"lower grain": 0.567, "upper grain": 0.506}, "percent_of_channels_reflected": {"lower grain": 62.8, "upper grain": 58.3}, "percent_that_must_reflect_for_want_of_a_channel_at_the_same_wavevector_of_this_cell": {"lower grain": 13.0, "upper grain": 3.0}, "change_in_the_resistance_on_every_other_k_point_percent": 0.9}, "PBEsol": {"specific_resistance_fOhm_m2": 2.78, "conductance_per_fOhm_m2": 0.2158, "perfect_crystal's_ballistic_conductance_per_fOhm_m2": {"lower grain": 0.573, "upper grain": 0.512}, "percent_of_channels_reflected": {"lower grain": 62.3, "upper grain": 57.8}, "percent_that_must_reflect_for_want_of_a_channel_at_the_same_wavevector_of_this_cell": {"lower grain": 14.0, "upper grain": 4.0}, "change_in_the_resistance_on_every_other_k_point_percent": 0.2}, "LAK": {"specific_resistance_fOhm_m2": 2.93, "conductance_per_fOhm_m2": 0.2083, "perfect_crystal's_ballistic_conductance_per_fOhm_m2": {"lower grain": 0.565, "upper grain": 0.506}, "percent_of_channels_reflected": {"lower grain": 63.1, "upper grain": 58.8}, "percent_that_must_reflect_for_want_of_a_channel_at_the_same_wavevector_of_this_cell": {"lower grain": 14.0, "upper grain": 4.0}, "change_in_the_resistance_on_every_other_k_point_percent": 0.3}}, "its_range_across_methods_as_percent_of_their_mean": 5.0, "resistivity_that_one_such_boundary_across_a_line_every_10_nm_would_add_uOhm_cm": {"r²SCAN": 28.7, "PBEsol": 27.8, "LAK": 29.3}, "resistance_over_that_of_a_wall_that_scatters_every_electron_at_random": {"r²SCAN": 1.5, "PBEsol": 1.5, "LAK": 1.6}, "copper_by_the_same_methods": {"of": "the mean of six asymmetric high-angle grain boundaries", "specific_resistance_fOhm_m2": {"r²SCAN": 0.185, "PBEsol": 0.184, "LAK": 0.19}, "this_one's_over_that": {"r²SCAN": 16, "PBEsol": 15, "LAK": 15}}, "another_form_of_this_boundary": {"about": "In r²SCAN, the highest form on which one of the searches ended, as the relaxation's mesh ranked them.", "energy_J_m2": 1.26, "specific_resistance_fOhm_m2": 2.67}, "the_boundary": {"about": "In r²SCAN, against the perfect crystal with as many atoms. An atom is disturbed if its dozen or so nearest neighbours lie, as a root mean square, over 0.23 Å from their places on either side, where one of the wrong element counts as missing.", "repeat's_area_A2": 135.9, "excess_volume_A3_per_A2": 0.15, "disturbed_atoms_per_nm2": 57.4, "thickness_of_their_layer_A": 8.3, "change_in_pairs_within_2.52_A_per_nm2": {"Si–Si": 4.4, "Si–Ni": -13.2, "Ni–Ni": 8.8}, "shortest_distances_A": {"Si–Si": {"here": 2.39, "in_the_bulk": 2.65}, "Si–Ni": {"here": 2.19, "in_the_bulk": 2.26}, "Ni–Ni": {"here": 2.4, "in_the_bulk": 2.64}}, "roomiest_hole's_distance_to_its_atoms_A": {"here": 2.19, "in_the_bulk": 1.93}}, "structure": {"repeat_in_the_plane_A": [[11.2607, 0.0, 0.0], [-1.4901, 12.071, 0.0]], "lower_crystal": {"fills_the_heights_below_A": 0.0, "vectors_A": [[-11.2607, 0.0, 0.0], [1.4901, -12.071, 0.0], [-3.0002, -1.3529, 0.7028]], "atoms_A": [["Ni", 1.494, 7.573, 0.386], ["Ni", -1.115, 7.564, -2.743], ["Ni", -2.244, 9.91, -3.198], ["Ni", 0.365, 9.919, -0.068], ["Si", 1.091, 6.695, -2.95], ["Si", -0.714, 7.898, -0.439], ["Si", -1.841, 10.788, 0.138], ["Si", -0.036, 9.585, -2.372]]}, "atoms_between_A": [["Ni", 9.394, 2.148, 0.06], ["Si", 9.433, 10.802, 0.157], ["Si", 7.561, 6.56, 0.261], ["Ni", 5.251, 3.137, 0.284], ["Ni", 1.507, 7.571, 0.403], ["Si", 10.465, 4.168, 0.411], ["Si", 7.127, 12.013, 0.557], ["Ni", 8.646, 8.577, 0.641], ["Ni", 6.397, 0.793, 0.751], ["Si", 6.452, 9.443, 0.865], ["Si", 4.535, 5.183, 0.977], ["Ni", 2.244, 1.767, 1.015], ["Ni", 9.768, 6.219, 1.075], ["Si", 7.458, 2.815, 1.116], ["Si", 4.119, 10.656, 1.306], ["Ni", 5.627, 7.223, 1.325], ["Ni", 1.896, 11.507, 1.505], ["Si", 3.427, 8.081, 1.569], ["Si", 1.508, 3.823, 1.646], ["Ni", 6.754, 4.876, 1.733], ["Ni", 10.543, 0.455, 1.736], ["Si", 4.455, 1.456, 1.808], ["Si", 1.135, 9.29, 1.975], ["Ni", 2.608, 5.851, 2.034], ["Ni", -1.07, 10.165, 2.184], ["Si", 0.43, 6.738, 2.249], ["Si", 9.769, 2.502, 2.365], ["Ni", 6.072, 11.16, 2.447], ["Ni", 3.661, 3.492, 2.473], ["Si", 1.48, 0.11, 2.607], ["Si", 9.446, 7.954, 2.649], ["Ni", -0.404, 4.528, 2.692], ["Ni", 7.225, 8.831, 2.914], ["Si", 8.677, 5.337, 2.916], ["Si", 6.791, 1.118, 3.076], ["Ni", 3.035, 9.799, 3.183], ["Ni", 0.722, 2.154, 3.211], ["Si", 8.279, 10.868, 3.287], ["Si", 6.424, 6.617, 3.333], ["Ni", 7.818, 3.164, 3.423], ["Si", 5.594, 4.058, 3.533], ["Ni", 4.168, 7.523, 3.619], ["Si", 2.267, 11.828, 3.873], ["Ni", 0.103, 8.467, 3.876], ["Ni", 9.031, 0.868, 3.925], ["Si", 5.307, 9.491, 3.983], ["Ni", 4.836, 1.826, 4.042], ["Si", 3.278, 5.194, 4.099], ["Ni", 1.162, 6.133, 4.293], ["Ni", 8.396, 7.054, 4.407], ["Si", 2.653, 2.62, 4.427], ["Si", -0.685, 10.49, 4.497], ["Ni", 4.494, 11.51, 4.637], ["Si", 0.306, 3.914, 4.671], ["Si", 2.275, 8.16, 4.753], ["Ni", 1.829, 0.388, 4.963], ["Ni", 5.226, 5.806, 5.047], ["Ni", 9.369, 4.787, 5.056], ["Si", 10.934, 1.348, 5.144], ["Si", 7.889, 9.055, 5.305], ["Si", -0.762, 6.933, 5.444], ["Si", 8.626, 2.65, 5.483], ["Ni", 1.515, 10.203, 5.553], ["Ni", 8.657, 11.19, 5.592], ["Ni", 6.213, 3.46, 5.593], ["Si", 7.95, 0.086, 5.792], ["Si", 7.287, 5.525, 5.807], ["Si", 4.66, 7.815, 5.947], ["Si", 5.615, 1.2, 6.012], ["Ni", 2.057, 4.338, 6.017], ["Ni", 5.944, 9.976, 6.131], ["Ni", -1.088, 9.123, 6.282], ["Ni", 3.796, 2.549, 6.422], ["Si", 1.504, 6.47, 6.556], ["Ni", 10.801, 3.197, 6.644], ["Si", 3.56, 10.622, 6.694], ["Si", 4.172, 4.856, 6.746], ["Ni", 8.561, 7.126, 6.873], ["Ni", 2.634, 8.369, 7.011], ["Si", 0.485, 11.366, 7.155], ["Ni", 7.453, 1.832, 7.193], ["Ni", 0.196, 0.705, 7.259], ["Si", 1.735, 2.478, 7.368], ["Si", 9.349, 4.958, 7.435], ["Si", 6.814, 8.295, 7.484], ["Ni", -0.447, 6.726, 7.744], ["Si", 9.0, 10.632, 7.831], ["Si", 5.773, 3.266, 7.842], ["Ni", 4.76, 9.06, 8.001], ["Si", 9.548, 1.88, 8.023], ["Si", 0.615, 8.928, 8.052], ["Si", 4.441, 0.847, 8.063], ["Si", 0.884, 4.763, 8.141], ["Si", 6.979, 5.834, 8.259], ["Si", 6.168, 11.987, 8.417], ["Si", 3.792, 7.091, 8.524], ["Ni", 9.639, 8.616, 8.788], ["Ni", 2.305, 0.791, 8.85], ["Ni", 4.831, 5.167, 8.926], ["Ni", 4.028, 11.192, 8.958], ["Ni", 7.836, 3.684, 8.962], ["Ni", 1.612, 6.862, 8.964], ["Ni", 7.038, 9.929, 8.974], ["Ni", 10.319, 3.827, 9.142], ["Ni", 3.959, 2.786, 9.238], ["Ni", -0.303, 10.704, 9.344], ["Ni", 6.328, 1.524, 9.474], ["Ni", 8.841, 6.038, 9.534], ["Ni", 9.705, 0.051, 9.534], ["Ni", 2.714, 9.069, 9.548], ["Ni", 1.466, 3.059, 9.557], ["Ni", 5.86, 7.464, 9.612], ["Si", 2.74, 5.0, 9.998], ["Si", 1.959, 11.232, 10.072], ["Si", -0.386, 6.883, 10.116], ["Si", 0.474, 0.877, 10.178], ["Si", 5.051, 9.647, 10.245], ["Si", 7.992, 8.23, 10.248], ["Si", 5.884, 3.66, 10.306], ["Si", 8.912, 2.182, 10.316], ["Si", -0.977, 9.225, 10.987], ["Si", 2.877, 1.646, 11.007], ["Si", 5.82, 0.002, 11.084], ["Si", 2.038, 7.573, 11.089], ["Si", 8.106, 4.557, 11.103], ["Si", 5.056, 6.008, 11.122], ["Si", 7.355, 10.67, 11.147], ["Si", -0.088, 3.305, 11.232], ["Ni", 1.261, 9.763, 11.674], ["Ni", 9.549, 11.341, 11.693], ["Ni", 10.179, 5.336, 11.708], ["Ni", 4.254, 8.186, 11.723], ["Ni", 7.279, 6.717, 11.726], ["Ni", 5.058, 2.155, 11.743], ["Ni", 8.001, 0.726, 11.751], ["Ni", 2.085, 3.71, 11.847], ["Ni", 0.086, 7.554, 12.315], ["Ni", 2.388, 12.03, 12.327], ["Ni", 3.124, 5.963, 12.328], ["Ni", 0.916, 1.489, 12.407], ["Ni", 5.408, 10.508, 12.407], ["Ni", 8.415, 9.036, 12.411], ["Ni", 6.169, 4.468, 12.438], ["Ni", 9.181, 2.972, 12.464], ["Si", 0.891, 5.335, 12.917], ["Si", 3.184, 9.851, 12.947], ["Si", 0.211, 11.388, 12.948], ["Si", 6.197, 8.334, 12.98], ["Si", 9.954, 0.819, 13.008], ["Si", 3.985, 3.782, 13.014], ["Si", 9.164, 6.878, 13.031], ["Si", 6.957, 2.31, 13.038], ["Si", 0.867, 8.996, 13.878], ["Si", 3.858, 7.438, 13.9], ["Si", 9.16, 10.531, 13.908], ["Si", 4.635, 1.414, 13.927], ["Si", 9.882, 4.509, 13.94], ["Si", 6.142, 12.008, 13.94], ["Si", 6.889, 5.971, 13.951], ["Si", 1.654, 2.955, 13.971], ["Ni", 1.644, 6.818, 14.464], ["Ni", 6.936, 9.844, 14.5], ["Ni", 3.936, 11.333, 14.501], ["Ni", 4.693, 5.3, 14.514], ["Ni", 2.439, 0.772, 14.522], ["Ni", 9.932, 8.359, 14.523], ["Ni", 10.691, 2.309, 14.534], ["Ni", 7.696, 3.804, 14.556], ["Ni", 2.795, 9.073, 15.154], ["Ni", -0.188, 10.593, 15.171], ["Ni", 5.788, 7.578, 15.176], ["Ni", 0.543, 4.568, 15.179], ["Ni", 9.56, 0.036, 15.199], ["Ni", 3.587, 3.031, 15.211], ["Ni", 6.563, 1.533, 15.219], ["Ni", 8.797, 6.08, 15.222], ["Si", 2.749, 5.216, 15.733], ["Si", 5.013, 9.751, 15.768], ["Si", -0.256, 6.73, 15.771], ["Si", 0.506, 0.685, 15.773], ["Si", 2.02, 11.245, 15.776], ["Si", 7.999, 8.255, 15.776], ["Si", 5.774, 3.712, 15.794], ["Si", 8.776, 2.206, 15.811]], "upper_crystal": {"fills_the_heights_above_A": 16.246, "vectors_A": [[-3.0014, 1.5089, 0.0], [-2.2564, -4.5266, 0.0], [0.0, 0.0, 5.5771]], "atoms_A": [["Ni", 9.145, 2.975, 12.402], ["Ni", 6.553, 1.54, 15.19], ["Ni", 5.425, -0.724, 14.513], ["Ni", 8.017, 0.712, 11.725], ["Si", 8.76, 2.204, 15.776], ["Si", 6.938, 2.311, 12.987], ["Si", 5.81, 0.048, 11.139], ["Si", 7.632, -0.06, 13.928]]}}, "notes_on_the_results": {"doubts": ["Fewer than two of the independent searches ended on a form that r²SCAN puts within 0.03 J/m² of this one, so a lower one may well exist.", "In PBEsol: a crystal's potential in the slab strays from its bulk's by over 0.15 eV somewhere, so the slab may be too short."]}, "run_times": ["r²SCAN relaxation of the bulk, in our DFT code (8 atoms): 39 s on 16 vCPUs (AMD EPYC).", "r²SCAN relaxation of the two strained crystals, in our DFT code (8 atoms): 26 s on one H200.", "search for the boundary's low forms, on the learned potentials PET-MAD-XS and PET-MAD, 5 runs: 8,774 to 8,974 s each on 32 vCPUs (AMD EPYC).", "anneals by molecular dynamics, and relaxations with a learned potential, and not DFT, 3 runs (352 to 380 atoms): 419 to 1,266 s each on one shared H100.", "r²SCAN relaxation of a form of the boundary, in our DFT code, 18 runs (336 to 368 atoms): 338 to 1,092 s each on 16 vCPUs (AMD EPYC, AMD EPYC 9R45, Intel Xeon, Intel Xeon 6975P-C, Intel Xeon Platinum 8488C).", "r²SCAN single points of the grains' perfect crystals, in our DFT code (8 atoms): 33 s on 16 vCPUs (Intel Xeon).", "r²SCAN relaxation of a form of the boundary, in our DFT code, 6 runs (352 to 380 atoms): 16 to 20 s each on one H100.", "r²SCAN single point of the bicrystal, in our DFT code, 2 runs (356 to 368 atoms): 90 to 92 s each on one H100.", "r²SCAN single points of the grains' perfect crystals, in our DFT code (8 atoms): 17 s on one H100.", "PBEsol relaxation of the bulk, in our DFT code (8 atoms): 23 s on 16 vCPUs (AMD EPYC).", "PBEsol single point of the bicrystal, in our DFT code (368 atoms): 52 s on one H100.", "PBEsol single points of the grains' perfect crystals, in our DFT code (8 atoms): 15 s on one H100.", "RPBE relaxation of the bulk, in our DFT code (8 atoms): 23 s on 16 vCPUs (AMD EPYC).", "RPBE single point of the bicrystal, in our DFT code (368 atoms): 54 s on one H100.", "RPBE single points of the grains' perfect crystals, in our DFT code (8 atoms): 16 s on one H100.", "r²SCAN transmission in our DFT code, 2 runs (588 to 594 atoms): 381 to 670 s each on one H100.", "PBEsol transmission in our DFT code (594 atoms): 327 s on one H100.", "LAK transmission in our DFT code (594 atoms): 1,036 s on one H100."]}